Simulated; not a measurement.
{"formula": "TlMnCl3", "space_group": "Pm-3m", "property": "the elastic constants, and the bulk, shear and Young's moduli", "method": {"name": "small strains, starting from the crystal as relaxed in optB86b-vdW", "program": "VASP 6.6.1", "run_in": "optB86b-vdW", "as_run": ["VASP strained the relaxed crystal, in optB86b-vdW."], "in_general": "The cell is strained slightly along each independent direction, its atoms are relaxed, and the elastic constants are read from the stresses, in the ground state's own method and magnetic order. The moduli are Hill's means for a dense polycrystal at 0 K. They say how a perfect crystal gives at first, and nothing of when it yields or breaks. Our DFT code, VASP or ABINIT gives the forces and stresses, and our own scripts fit the constants to them. Outside our DFT code they also relax the atoms, and they correct VASP's stress for its cutoff."}, "notes": ["VASP strained the relaxed crystal, in optB86b-vdW."], "values": {"bulk_modulus_in_GPa": 39, "shear_modulus_in_GPa": 19, "Young's_modulus_in_GPa": 49}, "structure": {"cell": {"a": 4.963}, "sites": [["Tl", "1a", 0, 0, 0], ["Mn", "1b", 0.5, 0.5, 0.5], ["Cl", "3c", 0, 0.5, 0.5]], "relaxed_in": "optB86b-vdW", "starting_structure": "a calculated one from the Materials Project"}, "notes_on_the_results": {"notes": ["Elastic constants in GPa (atoms relaxed under strains of about 1%): C₁₁ = 66.9, C₁₂ = 25.1, C₄₄ = 17.9.", "A polycrystal, by Hill's mean: bulk modulus 39.1 GPa, shear modulus 19.1 GPa, Young's modulus 49.2 GPa, Poisson's ratio 0.29."]}, "run_times": {"this_calculation": ["The learned potential PET-OMat, finite-difference Hessian to precondition DFT's relaxation, 3 runs (10 atoms): 1 s each on 4 vCPUs (AMD EPYC), summing to 3 s.", "VASP, optB86b-vdW relaxation in a fixed cell for the elastic constants, 3 runs (10 atoms, 4×4×4 k-mesh, spin-polarised, 1 step): 74 s to 2.3 min each on 16 vCPUs, summing to 5.7 min.", "Together these used 92 vCPU-minutes."]}}